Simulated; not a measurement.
{"formula": "SrTiF6", "space_group": "Fm-3m", "property": "electronic permittivity and Born charges", "method": {"name": "HSE06 perturbation theory, with the ions held, on the structure from r²SCAN", "program": "dft", "known_error": "In our tests of HSE06 on 19 crystals without moments, the electronic permittivity was typically 2% from the measured one, and at worst 35% too low."}, "notes": ["The indices and the reflectance, at normal incidence, hold well below the gap and above the vibrations, and the polarisability is by Clausius and Mossotti's relation.", "Tensors have x along a and y in the plane of a and b, and a Born tensor is that of the atom at its site's listed position, with a row for each direction of the field.", "The structure's stability wasn't tested in HSE06.", "The remaining notes are on the crystal's structure and ground state.", "The gap of a halide in r²SCAN is typically 25 to 35% too narrow, by our tests."], "values": {"electronic_permittivity": 1.91, "refractive_index": 1.38, "principal_refractive_indices": [1.381, 1.381, 1.381], "birefringence": 0.0, "reflectance_below_the_gap": 0.026, "electronic_polarisability_Å3_per_formula_unit": 8.72, "electronic_permittivity_tensor": [[1.91, 0, 0], [0, 1.91, 0], [0, 0, 1.91]], "born_charges_e": [{"site": "Sr", "mean": 2.68}, {"site": "Ti", "mean": 4.46}, {"site": "F", "mean": -1.19, "tensor": [[-2.39, 0, 0], [0, -0.59, 0], [0, 0, -0.59]]}]}, "structure": {"cell": {"a": 8.571}, "sites": [["Sr", "4a", 0, 0, 0], ["Ti", "4b", 0.5, 0.5, 0.5], ["F", "24e", 0.2817, 0, 0]], "relaxed_in": "r²SCAN", "starting_structure": "a calculated one, made by putting other elements into a structure from the Materials Project or the Crystallography Open Database and relaxing it with the learned potential PET-OMat"}, "ground_state": {"method": "r²SCAN", "program": "dft", "energy_above_hull_meV_per_atom": 14, "magnetic_order": "none"}, "notes_on_the_results": {"notes": ["The remaining notes are on the crystal's structure and ground state.", "The crystal lies 14 meV per atom above another structure of this formula, one built by analogy with a form of BaTiF₆, in space group R-3m."]}, "run_times": {"this_property": ["HSE06 single point (8 atoms, 16 k-points): 5 s on 16 vCPUs (AMD EPYC).", "HSE06 DFPT permittivity and Born charges with their ground state (8 atoms, 16 k-points, further k-points of its own for the field's response): 18 s on 16 vCPUs (AMD EPYC).", "Together these used 6.1 vCPU-minutes."]}}